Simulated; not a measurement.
{"title": "F₂ breaking the Si–Si dimer bond of (*Si)₂(*SiH)SiH, on Si(100)-(2×1), with one H on each dimer atom (doped with As)", "sort": "cleavage of a dimer bond", "process": "chemical etching, by neutral molecules or atoms in a vacuum, with no ions, light or solvent", "equation": "(*Si)₂(*SiH)SiH + F₂(g) → (*Si)₂SiHF + *SiHF", "notation": "A star marks an atom that is bound to the rest of the solid, a dot a dangling bond, and (g) one molecule or atom in the gas.", "surface": "Si(100)-(2×1), with one H on each dimer atom. As took the place of one Si atom below the surface, two bonds from the reacting atom. The cell is neutral.", "molecules": ["F₂, fluorine"], "series": [{"series": "A molecule breaks one of a surface atom's bonds (the proton's relay: none; the surface: Si(100)-(2×1), with one H on each dimer atom; the site: 1; the bond: to *SiH (a dimer bond); the atom's end groups: H; the atom's bonds to the solid: 3; the dopant: As)", "what_changes": "the etchant", "here": "F₂"}, {"series": "A molecule breaks one of a surface atom's bonds (the etchant: F₂; the proton's relay: none; the surface: Si(100)-(2×1), with one H on each dimer atom; the site: 1; the atom's end groups: H; the atom's bonds to the solid: 3; the dopant: As; the kind of bond: one to the solid)", "what_changes": "the bond", "here": "to *SiH (a dimer bond)"}, {"series": "A molecule breaks one of a surface atom's bonds (the etchant: F₂; the proton's relay: none; the surface: Si(100)-(2×1), with one H on each dimer atom; the site: 1; the bond: to *SiH (a dimer bond); the atom's end groups: H; the atom's bonds to the solid: 3)", "what_changes": "the dopant", "here": "As"}], "method": {"slab": "The slab was cut from the bulk crystal, with 7 atomic layers and an H-capped back. The lowest 2 layers and their H are held. For this record DFT relaxed all but the 32 held atoms of the slab's 80 (Si₅₅AsH₂₄), in a periodic cell of 10.87 by 10.87 Å at 90° (1.18 nm²) that is 25 Å high. The cell's sides and the held atoms' places were set beforehand, with our DFT code, another plane-wave PAW code.", "dft": "Plane-wave PAW DFT in VASP 6.6.1, with a cutoff of 500 eV, a 2×2 mesh of k-points shifted from Γ by 0.5 and 0.5 of a step, Gaussian smearing of 0.01 eV and a dipole correction. Each gas is one molecule in a box, at the same cutoff. The PAW datasets are VASP's As_GW, F_GW_new, H_GW and Si, whose projectors are applied in real space on slabs. Structures were converged on r²SCAN+rVV10's own forces, to 0.03 eV/Å unless a doubt says otherwise, by our optimiser, in which a learned potential only chooses the next point. Each energy is then a single point from a fresh start, with its total moment held at a whole number. Where a closed shell on a slab had orbitals that polarise easily, or a narrow gap, a start with opposed moments was tried too, and a triplet if that won, if the gap was narrow or, in r²SCAN+rVV10, if one atom had filled and empty levels close together. A molecule with a small gap was tried at other total moments. Other methods began from r²SCAN+rVV10's moments, and on a slab kept an open shell's total. The lowest state is given, and that search can miss a lower one. The values in HSE06-D3(BJ), rev-vdW-DF2 and RPBE are such single points on r²SCAN+rVV10's structures, and not those methods' own minima or saddles. RPBE has no dispersion term, so can put a state that dispersion binds, as it does a large adsorbed molecule, far too high. Short launches in RPBE start each run, seed its spins, and print the charges of r²SCAN+rVV10's orbitals, which they then hold still. Their energies and forces, of which VASP can warn, aren't used. HSE06's exact exchange is on VASP's coarser grid (PRECFOCK = Fast), which by an estimate puts about 1% of such cases off by 0.02 to 0.05 eV, or over 10% of a small value.", "search": "Paths were searched with the potential PET-MAD (PET-MAD-S 1.6, learned from r²SCAN without spin), with D3(BJ) added. From 1 choice of reacting atoms it relaxed 80 poses with the bonds half made, tried to climb from 16 of them to saddles, and drove the bonds from 26 other starts, and found 4 paths, repeats included. One of the lowest paths was then tried in DFT. A path, or another reaction altogether, may exist. Beside those counts, a second search from 40 new starts, with another learned potential, offered DFT no further path. Paths that begin after some other reaction were refused. That was so for 11 of the first search's tries, so another reaction may come first. Products with no other broken bond were also sought from every side of the bond. In a further try DFT led the etchant to the bond along 1 open line, which PET-MAD had helped to choose. On a line, one of the etchant's atoms was held near points 0.2 Å apart while the rest relaxed roughly, and was then let go. Saddles were sought freely from the humps of any line that ended as asked. Of 1 start, none gave the step's new bonds with no other change, and 1 took the etchant to another atom or bond.", "zero_point_terms": "They are harmonic, from the vibrations of 10 atoms at and around the reacting bonds, with all the others held. DFT's are from central differences of 0.03 Å, which soften the turning of an X–H, so that a free H₂'s or HF's reads up to about 200i cm⁻¹. "}, "known_errors": ["Where 17 saddles from the same search were set against experiments, mostly for small molecules on silicon and metals, r²SCAN+rVV10's energy from the gas was off by 0.38 eV on average (70% of their mean size), and too low in 16. Against seven measured activation energies of eliminations from silanes, halodisilanes and germanes in the gas, r²SCAN+rVV10 with zero-point terms was off by 0.18 eV on average (8%), and missed our mark on the changes between like reactions (0.28 eV off, or about 100% of their mean size). On those molecules ωB97M-V (7%) and CCSD(T) (5%) met our marks. The highest step of one atom's removal didn't predict the measured activation energies of eight whole etches of Si and SiO₂, and missed our mark. Three of those, all by halogens or their atoms, had a stage for which no path to a stable product was found, and the other five were off by 0.8 eV on average (about 80%). These checks, and any counts of repeated searches, are from calculations in our DFT code, another code. The quickest 26 of 28 steps that were searched afresh in both codes had the same sort of outcome, though in one a search found only a part of the path. Their r²SCAN+rVV10 barriers and other energies differed by a mean 0.018 eV (under 2%), and by at most 0.05 eV but for two reaction energies (0.13 and 0.28 eV), whose searches probably found different products. The other 2 weren't compared.", "In a random 44 steps with a whole barrier, a harder search from another seed moved that by a mean 0.04 eV (3%), and lowered no highest saddle by over 0.05 eV, but in two it found only a barrier 0.3 or 0.5 eV (5 or 48%) higher. Of eight with a partial or stray path, it lowered one by 1.05 eV (75% of those barriers' mean). Of 11 with no barrier, it gave a saddle in one. ", "Energies are electronic ones, extrapolated to no smearing, with no zero-point, thermal or entropy terms and no spin–orbit coupling. They hold for this slab and coverage, and the slab's size wasn't varied for this case.", "One dopant atom in so small a slab is very heavy doping (about 2% of its Si atoms), with no depletion layer. Where its carrier leaves the band for the reacting site, the k-mesh is coarse: in our DFT code a finer one lowered two such barriers on B-doped Si by 0.09 eV (6%). "], "doubts": ["In this step both of the molecule's halves form new bonds. A step in which one atom is taken and the rest escapes as a radical wasn't searched, and may be easier.", "This is the flat monohydride, whereas a wafer that was last cleaned in HF is rougher and richer in H.", "Some of these results are doubtful; see the notes after them."], "reacting_bonds": {"mechanism_searched": "The reacting Si atom gains F, and the Si atom from which it parts gains F.", "where_the_product's_search_began": "directly", "bonds_to_form": ["Si49–F81", "Si52–F82"], "bonds_to_break": ["F81–F82", "Si49–Si52"]}, "outcome": "No path for this step was found, so the barrier is unknown. The search ended thus: “A fragment took another site first.” The product is the lowest that a separate search with the potential found, relaxed by DFT.", "values": [{"quantity": "barrier", "definition": "No path was found.", "eV": null}, {"quantity": "reaction energy", "definition": "The energy of the surface after the step less that of the reactants apart. It's negative where the step releases energy.", "eV": {"r²SCAN+rVV10": -7.76, "HSE06-D3(BJ)": -7.58, "rev-vdW-DF2": -7.37, "RPBE": -6.85}, "agreement": "The slab's 3 methods with dispersion agree on the sign, and span 0.39 eV, or 5% of r²SCAN+rVV10's value. RPBE, without dispersion, has the same sign as r²SCAN+rVV10.", "zero_point_term_to_add_eV": {"r²SCAN+rVV10": 0.09}}], "notes": ["HSE06-D3(BJ)'s values, and any that build on them, are less sure for the surface before the step and the surface after the step, where r²SCAN+rVV10's gap is under 0.3 eV, since exact exchange on so few k-points can open a false gap."], "states": {"about": "All of these are r²SCAN+rVV10's, unless a key names another method. An atom's number is its place in the cell, and a bonded neighbour is any atom within about 1.3 times the sum of the covalent radii, which at a saddle can be a mere contact. Energies count from the surface before the step, with any arriving gas far away. Stiff vibrations are the harmonic ones above 1300 cm⁻¹, of the atoms around the reacting bonds alone. An atom's moment is that within its Voronoi cell. A slab's gap and edges are those of the whole thin slab at its k-points, surface states and underside included, so they aren't the material's own. Those points omit Γ, so they can overstate even the slab's gap, and serve only to compare states. Where a molecule has no bound empty level, its LUMO is a state of its box. The dipole is the whole cell's, and is positive where its positive end is on top. Bader's charges are left out where their basins were doubtful, and on a slab with covalent bonds between like atoms, where their signs can mislead. Hirshfeld's are on another scale, and are usually several times smaller. ", "in_order": [{"state": "the surface before the step", "is": "a minimum", "lengths_Å": {"Si49–Si52": 2.4}, "stiff_vibrations_per_cm": [2153, 2159], "bonded_neighbours_Å": {"Si49": "H73 1.49, Si48 2.34, Si41 2.35, Si52 2.40", "Si52": "H76 1.49, Si43 2.34, Si44 2.35, Si49 2.40"}, "hirshfeld_charges_e": {"Si49": 0.07, "Si52": 0.07}, "moments_muB": {"cell": 1.0}, "gap_eV": {"r²SCAN+rVV10": 0.0, "HSE06-D3(BJ)": 0.0}, "dipole_e_Å": 0.07}, {"state": "the arriving gas", "is": "a molecule of F₂", "lengths_Å": {"F81–F82": 1.4}, "bonded_neighbours_Å": {"F81": "F82 1.40", "F82": "F81 1.40"}, "hirshfeld_charges_e": {"F81": 0.0, "F82": 0.0}, "homo_lumo_gap_eV": {"r²SCAN+rVV10": 4.66, "HSE06-D3(BJ)": 7.13}}, {"state": "the surface after the step", "is": "a minimum", "energy_eV": -7.76, "lengths_Å": {"Si49–F81": 1.6, "Si52–F82": 1.6, "F81–F82": 2.65, "Si49–Si52": 4.31}, "stiff_vibrations_per_cm": [2157, 2158], "bonded_neighbours_Å": {"Si49": "H73 1.49, F81 1.60, Si48 2.34, Si41 2.34", "Si52": "H76 1.49, F82 1.60, Si43 2.34, Si44 2.34", "F81": "Si49 1.60", "F82": "Si52 1.60"}, "hirshfeld_charges_e": {"Si49": 0.23, "Si52": 0.23, "F81": -0.19, "F82": -0.19}, "moments_muB": {"cell": 1.0}, "gap_eV": {"r²SCAN+rVV10": 0.0, "HSE06-D3(BJ)": 0.04}, "dipole_e_Å": -0.15}]}, "structures": {"about": "Positions in Å of the reacting groups and the atoms that hold them, with the vacuum along +z. The minima and saddles are r²SCAN+rVV10's. The slab is periodic in its plane, so two bonded atoms may be printed a cell apart.", "the surface before the step": "Si41 4.13 6.74 13.70; Si43 3.99 1.43 13.70; Si44 6.74 4.13 13.70; Si48 1.43 3.99 13.70; Si49 3.23 4.92 14.89; Si52 4.92 3.23 14.89; H73 2.88 5.34 16.28; H76 5.34 2.88 16.28", "the surface after the step": "Si41 4.11 6.81 13.71; Si43 4.02 1.39 13.70; Si44 6.81 4.11 13.71; Si48 1.39 4.02 13.71; Si49 2.55 5.60 14.97; Si52 5.59 2.55 14.97; H73 1.55 6.65 15.36; H76 6.63 1.57 15.38; F81 3.14 5.04 16.35; F82 5.01 3.17 16.33"}, "notes_on_the_results": {"doubts": ["In the surface before the step and the surface after the step the slab has no gap over its k-points, as where a carrier spreads through it, so its total moment is only the one that was imposed. "]}, "run_times": ["r²SCAN+rVV10 relaxation in VASP, with the learned potential PET-MAD choosing the steps (80 atoms): 327 s on 16 vCPUs (AMD EPYC).", "r²SCAN+rVV10 single point in VASP, after a rough start in RPBE, 7 runs (80 to 82 atoms): 419 to 1,094 s each on 32 vCPUs (AMD EPYC, Intel Xeon).", "search for the step's paths with the learned potential PET-MAD and D3(BJ), 2 runs (82 atoms): 790 to 4,374 s each on 16 vCPUs (AMD EPYC).", "starts for a second search with the learned potential PET-MAD and D3(BJ), 2 runs (82 atoms): 184 to 250 s each on 8 vCPUs (AMD EPYC).", "searches for saddles and their ends with a learned potential, and not DFT, 2 runs (82 atoms): 120 to 232 s each on one shared H100.", "r²SCAN+rVV10 relaxation in VASP, with the learned potential PET-MAD choosing the steps, 4 runs (80 to 82 atoms): 367 to 1,203 s each on 32 vCPUs (AMD EPYC).", "r²SCAN+rVV10 relaxation of a molecule in VASP, with the learned potential PET-MAD choosing the steps (2 atoms): 123 s on 8 vCPUs (AMD EPYC).", "r²SCAN+rVV10 single point of a molecule in VASP, after a rough start in RPBE (2 atoms): 95 s on 8 vCPUs (AMD EPYC).", "r²SCAN+rVV10 search for saddles and their ends in VASP, with the learned potential PET-MAD choosing the steps, 2 runs (82 atoms): 8,632 to 30,928 s each on 32 vCPUs (AMD EPYC, Intel Xeon).", "search for the lowest product with the learned potential PET-MAD and D3(BJ) (82 atoms): 221 s on 16 vCPUs (AMD EPYC).", "rev-vdW-DF2 single point of a molecule in VASP, after a rough start in RPBE (2 atoms): 82 s on 8 vCPUs (AMD EPYC).", "RPBE single point of a molecule in VASP, after a rough start in RPBE (2 atoms): 48 s on 8 vCPUs (AMD EPYC).", "HSE06-D3(BJ) single point of a molecule in VASP, after a rough start in RPBE (2 atoms): 30 s on 8 vCPUs (AMD EPYC).", "rev-vdW-DF2 single point in VASP, after a rough start in RPBE, 3 runs (80 to 82 atoms): 461 to 741 s each on 16 vCPUs (AMD EPYC, Intel Xeon).", "RPBE single point in VASP, after a rough start in RPBE, 3 runs (80 to 82 atoms): 249 to 679 s each on 16 vCPUs (AMD EPYC, Intel Xeon).", "HSE06-D3(BJ) single point in VASP, after a rough start in RPBE, 3 runs (80 to 82 atoms): 718 to 1,462 s each on 32 vCPUs (AMD EPYC, Intel Xeon).", "r²SCAN+rVV10 force constants by finite differences in VASP, 4 runs (80 to 82 atoms): 3,391 to 10,032 s each on 32 vCPUs (AMD EPYC, Intel Xeon).", "r²SCAN+rVV10 force constants by finite differences in VASP (2 atoms): 323 s on 8 vCPUs (AMD EPYC).", "search for open lines to the bond with the learned potential PET-MAD and D3(BJ) (82 atoms): 730 s on 16 vCPUs (AMD EPYC).", "r²SCAN+rVV10 search for a direct attack in VASP, with the learned potential PET-MAD choosing the steps (82 atoms): 21,917 s on 32 vCPUs (Intel Xeon).", "search for an intact product with the learned potential PET-MAD and D3(BJ) (82 atoms): 286 s on 16 vCPUs (AMD EPYC)."]}